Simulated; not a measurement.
{"formula": "La3IrIn2", "space_group": "Cmmm", "property": "Mössbauer parameters", "of": {"nucleus": "193Ir"}, "method": {"name": "r²SCAN", "program": "dft", "known_error": "These runs use's own PAW data, which differ from the ground state's."}, "notes": ["Spin–orbit coupling is left out, which can move the gradients at and beside Ir and In. In our tests it moved some heavy elements' by next to nothing, and Bi's in Bi₂Se₃ by over half."], "values": {"sites": {"Ir": {"isomer_shift_mm_per_s": 3.64, "quadrupole_splitting_mm_per_s": 3.67, "Vzz_1e21_V_per_m2": 22.8, "asymmetry": 0.52, "Vzz_axis": "along a (towards a neighbouring La)"}}}, "structure": {"cell": {"a": 5.402, "b": 17.233, "c": 3.963}, "sites": [["La", "2a", 0, 0, 0], ["La", "4j", 0, 0.3704, 0.5], ["Ir", "2b", 0.5, 0, 0], ["In", "4i", 0, 0.1987, 0]], "relaxed_in": "r²SCAN", "starting_structure": "a calculated one from the Alexandria database"}, "ground_state": {"method": "r²SCAN", "program": "dft", "energy_above_hull_meV_per_atom": 97, "magnetic_order": "none"}, "notes_on_the_results": {"notes": ["The parameters are for atoms at rest. Velocities are for the γ ray of 73 keV. The splitting has the sign of eQVzz, for the ground level's tabulated quadrupole moment Q of +751 mb (Stone, IAEA, INDC(NDS)-0833, 2021).", "By Löwdin's projections in the DFT code, Ir's d orbitals hold 8.06 electrons, and dxy + dx²−y² − (dxz + dyz)/2 − dz² is +0.10, with z along the axis of Vzz. These counts move charge from anions to cations, so they compare only between sites with like neighbours, and to about 0.03 electron. A positive imbalance makes Vzz more positive, but uneven p orbitals, which aren't counted, often outweigh it.", "The isomer shift is against Ir metal, from the density at the nucleus by a straight line that is fitted to the measured shifts of 7 sites. So few sites make the known error itself unsure, and five of them are complex ions, which we calculated in salts of our own choice."]}, "run_times": {"this_property": ["r²SCAN single point with electric field gradients (6 atoms, 2,176 k-points): 68 s on 4 vCPUs (Intel Xeon).", "r²SCAN single point with electric field gradients on a coarser k-mesh as a check (6 atoms, 1,080 k-points): 48 s on 4 vCPUs (Intel Xeon).", "r²SCAN single point (6 atoms, 486 k-points): 25 s on 4 vCPUs (AMD EPYC).", "Together these used 9.4 vCPU-minutes."]}}